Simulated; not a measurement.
{"formula": "CaAl2", "space_group": "P6_3/mmc", "property": "orbital make-up of the electronic states", "method": {"name": "r²SCAN, with Löwdin's projections of the states", "program": "our DFT code", "known_error": "In our tests on 61 crystals, our DFT code and VASP agreed within 0.05 eV on a centre and 1 point on a share nine times in ten, but another choice of orbitals often changes a share by 10 to 60% of itself, and typically moves a centre by 0.1 eV, or by 0.3 for an early metal's d and 0.7 for a metal's p."}, "notes": ["Our DFT code projects the states on free atoms' orbitals, made orthogonal by Löwdin's method, and our own script averages over energy, so counts and shares are approximate.", "A shell's centre is the mean energy of the middle 80% of its filled states, over all its element's atoms, and its marks are the means around their 10% and 90% points. Its count includes its share of the bonds, so a formally empty shell has one too.", "Energies are from the Fermi level, and states are counted down to −17 eV. A shell may have gaps between its marks, so its centre is a mean and needn't be a level. Weight in a distant band can pull a mark far out, and the centre too.", "Densities of states are of both spins, and are converged to about 5%, except beside narrow peaks and in dips. Those at the Fermi level are averaged over about 0.1 eV, so beside a steep edge they take in its tail.", "The rest of the states lies in shells that aren't named, such as most elements' outer s, or in no orbital, as between the atoms. Most metals' empty p shells aren't projected on, so their neighbours' counts and shares take in part of that weight.", "The empty d shell of Ca is projected on for the shares, and not for the counts.", "The d shell of Ca is wide enough to take in part of the neighbours' states, so its weight at the Fermi level can be too high."], "values": {"filled_shells": {"Al 3p": {"electrons_per_atom": 2.6, "centre_eV": -2.39, "lower_mark_eV": -5.7, "upper_mark_eV": -0.8}}, "states_at_the_fermi_level_per_eV_per_atom": 0.14, "mean_states_per_eV_per_atom_in_ranges_from_the_fermi_level": {"−1.5 to 0 eV": 0.45, "−0.3 to 0 eV": 0.15, "0 to 0.3 eV": 0.15, "0 to 1.5 eV": 0.38}, "shares_at_the_fermi_level_percent": {"Al 3p": 44, "Ca 3d": 39, "the rest": 16}, "states_at_the_fermi_level_per_eV_per_atom_of_its_element": {"Ca 3d": 0.17, "Al 3p": 0.096}}, "structure": {"cell": {"a": 4.617, "c": 7.351}, "sites": [["Ca", "2b", 0, 0, 0.25], ["Al", "4f", "1/3", "2/3", 0.043]], "relaxed_in": "r²SCAN", "starting_structure": "a calculated one from the Alexandria database"}, "ground_state": {"method": "r²SCAN", "program": "our DFT code", "energy_above_hull_meV_per_atom": 36, "magnetic_order": "none"}, "notes_on_the_results": {"notes": ["Within 1.5 eV of the Fermi level the density of states, per eV and atom and averaged over about 0.1 eV, is highest (0.80) at −1.45 eV. It stays above half of that from −2.38 to −0.68 eV, which reaches beyond those 1.5 eV. Within 1.5 eV of the Fermi level it is lowest (0.14) at +0.05 eV.", "The remaining notes are on the crystal's structure and ground state.", "The crystal lies 36 meV per atom above another structure of this formula, a measured one (COD 1010450) in space group Fd-3m."]}, "run_times": {"this_property": ["Our DFT code, r²SCAN single point with density of states, 2 runs (6 atoms, 405 k-points, 2,601-point k-mesh for the density of states): 13 to 19 s each on 4 vCPUs (Intel Xeon).", "Of these, the runs added for the analysis of the shells (methods run: r²SCAN) used 76 vCPU-seconds.", "Of these, the runs added for the analysis of the Fermi level (methods run: r²SCAN) used 52 vCPU-seconds.", "A calculation may also rest on runs that weren't added for it."]}}